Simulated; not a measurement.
{"material": "ZnO with Mg on 33.3% of the cation sites, as a (0001) film at +1% biaxial strain", "series": ["ZnO with n Mg on cation sites, in a cell of 48 formula units, as a film at +1% strain: the number n changes", "ZnO with 16 Mg on cation sites, in a cell of 48 formula units, as a film: the strain changes"], "method": "Plane-wave PAW DFT in our DFT code, with static nuclei, in a neutral periodic cell of 48 formula units, Zn32Mg16O48. Structures were searched with the learned potential PET-MAD, which also proposed the steps, and relaxed on r²SCAN+rVV10's forces at the k-point (¼, ¼, ¼). Values in r²SCAN, PBEsol and LDA are each relaxed again in that functional, on its own lattice, and HSE06's are single points on the r²SCAN+rVV10 structures. Energies, gaps and charges are taken on four k-points that include Γ, after a search for lower electronic states, which also tries spin in the main method, and in the others if the gap is narrow. A gap is between the last filled and the first empty level there, a defect's included. The smooth cutoff is centred at 570 eV, or 510 eV in HSE06. The film is a bulk cell with no surfaces, whose plane is held at this strain from the same composition's stress-free wurtzite phase (positive is tensile). Its height is free. The cations are in one fixed quasi-random arrangement. Coordinations are Hoppe's effective ones, with their weighted bond lengths. The dopants' and vacancies' sites aren't searched again in the reversed state, so it can differ in energy. Uniform reversal is a climbing elastic band on which the columns of atoms along c are held in step. The atoms are otherwise free. A barrier is its top over the starting state. That top wasn't tested for a second unstable direction, so a lower way may lie beside it. The polarisation is half the charge that a reversal moves along c, by Berry phases. Those phases, and the images' and the reversed state's energies, are at (¼, ¼, ¼). The steepest slope is the field along c at which the band's own path would run downhill throughout. Nothing is relaxed in a field, so it only estimates the intrinsic coercive field. Real films switch by nuclei and moving walls, at lower fields. The free path holds no atoms, and its barrier depends on the cell's size. It was searched with PET-MAD, on which its way between the saddles rests. The other methods have only the saddle that is highest in the main one.", "known_errors": ["The checks against measurements give mean differences, for r²SCAN+rVV10 unless another method is named. Our marks were set beforehand. A value's is in brackets, and changes between compositions or stresses have to be within 50% of their size, with 80% going the right way.", "The polarisation, against the remanent one of AlScN, AlBN, AlYN, AlGdN, GaScN and ZnMgO films: 7% off on 15 values (mark 10%); the changes are 37% off; 6 of 6 go the right way. This met our marks.", "The steepest slope of a uniform reversal's energy against its polarisation, in stress-free cells, against alloy films' coercive fields: 4.0 times as large on 9 values (mark 50%). This missed our marks. In clamped AlScN it's 6 times. Films switch by nuclei and moving walls.", "That slope's relative changes, against those of coercive fields: the changes are 39% off; 12 of 14 go the right way. This met our marks.", "Barriers have no measured values. Other dopants weren't checked, nor the effects of vacancies.", "VASP's r²SCAN+rVV10 differs by 1% on 6 barriers (of 228 meV per formula unit on average).", "In undoped crystals, on 24 barriers (of 409 meV per formula unit on average), the differences from the RPA are 3% for r²SCAN+rVV10, 4% for r²SCAN, 8% for PBEsol, 4% for LDA and 2% for HSE06.", "The free path is searched twice, the second time harder, and the lower sound one is kept. ", "Our DFT code warns that the Berry phases' mesh is coarse, but 2×2×4 k-points changed 7 polarisations by 0.2% at most.", "Another quasi-random arrangement of the dopants changed 12 uniform barriers by 4% on average, and 19 meV per formula unit at most."], "starting_state": {"r²SCAN+rVV10": {"a_A": 3.271, "c_A": 5.098, "c_over_a": 1.558, "mean_u": 0.3889, "least_and_most_buckling_of_a_column_A": [0.56, 0.57], "volume_per_cation_site_A3": 23.62, "by_element": {"Zn": {"coordination": 4.0, "bond_A": 1.978, "bader_charge_e": 1.28}, "Mg": {"coordination": 4.0, "bond_A": 1.968, "bader_charge_e": 1.74}, "O": {"coordination": 4.0, "bond_A": 1.974, "bader_charge_e": -1.43}}, "mean_stress_in_the_plane_GPa": 2.0}, "gap_eV": {"r²SCAN+rVV10": 2.03, "HSE06": 3.32}}, "uniform_reversal": {"by the layered hexagonal structure": {"motion": "Each buckled layer flattens, and buckles the other way.", "barrier_meV_per_formula_unit": {"r²SCAN+rVV10": 146.3, "r²SCAN": 151.7, "PBEsol": 148.7, "LDA": 155.9, "HSE06": 184.0}, "polarisation_uC_per_cm2": {"r²SCAN+rVV10": 77.8, "r²SCAN": 77.7, "PBEsol": 78.1, "LDA": 80.1}, "steepest_slope_as_a_field_there_and_back_MV_per_cm": {"r²SCAN+rVV10": [18.7, 18.8], "r²SCAN": [19.3, 19.2], "PBEsol": [18.5, 18.6], "LDA": [19.9, 20.0]}, "reversed_state's_energy_meV_per_formula_unit": {"r²SCAN+rVV10": -0.1, "r²SCAN": -0.1, "PBEsol": -0.1, "LDA": -0.1}, "r²SCAN+rVV10": {"anions'_mean_travel_against_the_cations_A": 1.133, "effective_charge_of_an_anion_over_that_travel_e": -2.03, "images": {"charge_switched_uC_per_cm2": [0.0, 6.0, 14.1, 25.4, 40.5, 58.4, 77.8, 97.4, 115.3, 130.3, 141.6, 149.7, 155.7], "energy_meV_per_formula_unit": [0.0, 8.0, 28.6, 59.9, 98.1, 132.3, 146.4, 132.0, 97.8, 59.7, 28.5, 7.9, -0.1], "largest_force_left_eV_per_A": 0.03}}, "top": {"r²SCAN+rVV10": {"a_A": 3.271, "c_A": 4.609, "c_over_a": 1.409, "mean_u": 0.5, "least_and_most_buckling_of_a_column_A": [0.0, 0.0], "volume_per_cation_site_A3": 21.35, "by_element": {"Zn": {"coordination": 3.5, "bond_A": 1.913, "bader_charge_e": 1.3}, "Mg": {"coordination": 4.0, "bond_A": 1.939, "bader_charge_e": 1.74}, "O": {"coordination": 3.6, "bond_A": 1.922, "bader_charge_e": -1.44}}, "mean_stress_in_the_plane_GPa": -17.3}, "gap_eV": {"r²SCAN+rVV10": 2.39, "HSE06": 3.74}}}}, "lowest_free_path_found": {"search": "PET-MAD relaxed 10 paths, towards 1 reversed state. The one that was kept, by its r²SCAN+rVV10 top, began as the route by the layered hexagonal structure, taken by single columns. It has 19 high summits in PET-MAD, of which r²SCAN+rVV10 refined 1.", "barrier_meV_per_formula_unit": {"r²SCAN+rVV10": 56.2, "r²SCAN": 52.1, "PBEsol": 50.5, "LDA": 56.4, "HSE06": 49.6}, "r²SCAN+rVV10": {"barrier_eV_per_cell": 2.7, "barrier_over_the_lowest_uniform_one": 0.38, "columns_at_the_top": {"under a fifth of the way": 14, "on their way": 1, "over four fifths of the way": 9}}, "top": {"r²SCAN+rVV10": {"a_A": 3.271, "c_A": 5.156, "c_over_a": 1.576, "mean_u": 0.4773, "least_and_most_buckling_of_a_column_A": [-0.6, 0.61], "volume_per_cation_site_A3": 23.89, "by_element": {"Zn": {"coordination": 3.9, "bond_A": 1.969, "bader_charge_e": 1.28}, "Mg": {"coordination": 4.0, "bond_A": 1.961, "bader_charge_e": 1.74}, "O": {"coordination": 3.9, "bond_A": 1.966, "bader_charge_e": -1.43}}, "mean_stress_in_the_plane_GPa": 0.4}, "gap_eV": {"r²SCAN+rVV10": 2.03, "HSE06": 3.35}}}, "changes": {"from": "ZnO with Mg on 33.3% of the cation sites, as a (0001) film at 0% biaxial strain", "the barrier to uniform reversal by the layered hexagonal structure, in meV per formula unit": {"r²SCAN+rVV10": -54.8, "r²SCAN": -52.4, "PBEsol": -50.0, "LDA": -55.3, "HSE06": -53.1, "methods_agree_on_the_sign": "yes"}, "the barrier on the lowest free path found, in meV per formula unit": {"r²SCAN+rVV10": -4.3, "r²SCAN": -3.7, "PBEsol": -3.0, "LDA": -3.5, "HSE06": -2.7, "methods_agree_on_the_sign": "yes"}, "the polarisation that reverses by the layered hexagonal structure, in μC/cm²": {"r²SCAN+rVV10": -4.7, "r²SCAN": -4.5, "PBEsol": -4.4, "LDA": -4.7, "methods_agree_on_the_sign": "yes"}}, "r²SCAN+rVV10_structure_at_the_top_by_the_layered_hexagonal_structure": {"cell_A": [[9.814, 0.0, 0.0], [0.0, 11.332, 0.0], [0.0, 0.0, 9.218]], "fractional_positions": {"Zn": "0.0006 0.0009 0.9726; 0.1687 0.2499 0.9722; 0.0000 0.1671 0.2227; 0.0005 0.0000 0.4723; 0.1668 0.2506 0.4731; 0.9995 0.1687 0.7218; 0.1686 0.4172 0.7226; 0.9991 0.6650 0.2189; 0.1660 0.9164 0.2233; 0.9998 0.4994 0.4711; 0.9992 0.6650 0.7285; 0.1654 0.9166 0.7219; 0.3334 0.1676 0.2208; 0.5001 0.4175 0.2216; 0.5006 0.2498 0.4741; 0.3343 0.5004 0.9721; 0.4998 0.7501 0.9739; 0.5004 0.9160 0.2206; 0.4993 0.7510 0.4701; 0.5005 0.9155 0.7237; 0.8317 0.2493 0.9732; 0.6661 0.1666 0.2174; 0.6675 0.9987 0.4720; 0.8322 0.2493 0.4698; 0.6656 0.1666 0.7247; 0.8331 0.4169 0.7229; 0.6666 0.5007 0.9736; 0.8342 0.9164 0.2190; 0.6668 0.5002 0.4694; 0.8337 0.7494 0.4720; 0.6669 0.6674 0.7226; 0.8344 0.9169 0.7263", "Mg": "0.1681 0.4164 0.2236; 0.0008 0.4986 0.9767; 0.1644 0.7506 0.9724; 0.1636 0.7505 0.4732; 0.3322 0.9995 0.9708; 0.4999 0.2515 0.9667; 0.3331 0.0005 0.4740; 0.3334 0.1671 0.7236; 0.5016 0.4174 0.7205; 0.3338 0.6664 0.2257; 0.3344 0.4994 0.4725; 0.3334 0.6666 0.7190; 0.6674 0.9995 0.9719; 0.8322 0.4162 0.2211; 0.8347 0.7499 0.9740; 0.6657 0.6672 0.2210", "O": "0.9999 0.0006 0.2248; 0.1677 0.2484 0.2240; 0.0000 0.1669 0.4745; 0.1651 0.4175 0.4578; 0.0002 0.0015 0.7201; 0.1663 0.2522 0.7213; 0.0002 0.1683 0.9699; 0.1704 0.4166 0.9883; 0.0001 0.4993 0.2097; 0.1664 0.7487 0.2241; 0.9982 0.6650 0.4785; 0.1672 0.9165 0.4701; 0.0008 0.4968 0.7382; 0.1665 0.7497 0.7214; 0.0008 0.6656 0.9690; 0.1667 0.9165 0.9750; 0.3338 0.0017 0.2252; 0.4984 0.2516 0.2062; 0.3346 0.1674 0.4858; 0.5017 0.4147 0.4873; 0.3329 0.9990 0.7195; 0.5006 0.2503 0.7345; 0.3336 0.1651 0.9585; 0.4994 0.4194 0.9547; 0.3358 0.5003 0.2382; 0.4980 0.7504 0.2231; 0.3313 0.6680 0.4736; 0.5007 0.9181 0.4731; 0.3325 0.5005 0.7064; 0.5008 0.7484 0.7209; 0.3314 0.6664 0.9710; 0.4985 0.9167 0.9713; 0.6669 0.9994 0.2101; 0.8331 0.2489 0.2262; 0.6648 0.1647 0.4684; 0.8343 0.4171 0.4592; 0.6670 0.9999 0.7338; 0.8316 0.2514 0.7167; 0.6662 0.1666 0.9735; 0.8320 0.4158 0.9848; 0.6647 0.4994 0.2244; 0.8342 0.7501 0.2115; 0.6672 0.6678 0.4573; 0.8330 0.9154 0.4742; 0.6698 0.5022 0.7186; 0.8322 0.7496 0.7344; 0.6664 0.6670 0.9862; 0.8350 0.9170 0.9711"}}, "run_times": ["one route's r²SCAN+rVV10 relaxations and elastic bands in our DFT code, with starts and steps from PET-MAD (96 atoms): 1,125 s on 8 vCPUs (Intel Xeon).", "a search for paths with PET-MAD, and its r²SCAN+rVV10 saddles in our DFT code, 2 runs (96 atoms): 1,286 to 2,421 s each on 16 vCPUs (AMD EPYC).", "r²SCAN+rVV10 single points in our DFT code, with a search for lower electronic states and Bader charges (96 atoms): 283 s on 16 vCPUs (Intel Xeon).", "the phases, bands and saddle relaxed again in r²SCAN, in our DFT code, with steps from PET-MAD (96 atoms): 637 s on 8 vCPUs (AMD EPYC 9755).", "r²SCAN single points in our DFT code, with a search for lower electronic states (96 atoms): 85 s on 16 vCPUs (Intel Xeon).", "the phases, bands and saddle relaxed again in PBEsol, in our DFT code, with steps from PET-MAD (96 atoms): 697 s on 8 vCPUs (Intel Xeon).", "PBEsol single points in our DFT code, with a search for lower electronic states (96 atoms): 199 s on 16 vCPUs (Intel Xeon).", "the phases, bands and saddle relaxed again in LDA, in our DFT code, with steps from PET-MAD (96 atoms): 718 s on 8 vCPUs (Intel Xeon).", "LDA single points in our DFT code, with a search for lower electronic states (96 atoms): 34 s on 16 vCPUs (AMD EPYC).", "HSE06 single points in our DFT code, with a search for lower electronic states (96 atoms): 29 s on one H100.", "r²SCAN+rVV10 single points in our DFT code, with a search for lower electronic states and Berry phases (96 atoms): 81 s on 16 vCPUs (AMD EPYC).", "r²SCAN single points in our DFT code, with a search for lower electronic states and Berry phases (96 atoms): 169 s on 16 vCPUs (Intel Xeon).", "PBEsol single points in our DFT code, with a search for lower electronic states and Berry phases (96 atoms): 174 s on 16 vCPUs (Intel Xeon).", "LDA single points in our DFT code, with a search for lower electronic states and Berry phases (96 atoms): 211 s on 16 vCPUs (AMD EPYC)."]}